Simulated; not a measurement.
{"formula": "TlU2Se6", "space_group": "Immm", "property": "Bader charges", "method": {"name": "r²SCAN+rVV10, with Bader's analysis of the density", "program": "our DFT code", "known_error": "In our tests on over 100 crystals, our DFT code's and VASP's mean charges of an element differed by 0.01 e in the median, and by about 0.3 e at most, in perchlorates, where our DFT code's match a calculation with all the electrons."}, "notes": ["Sites are numbered by element in the order of the structure's list, and are given only where an element's atoms differ by 0.05 e or more.", "A Bader charge is not an oxidation state: in a salt it's usually smaller, and in an alloy it also counts how the atoms share the space.", "Our own script averages the atoms' charges, and gives any maximum of the density on a bond between two like atoms of a non-metal or metalloid to those atoms.", "Electrons between the atoms, as in an electride, count as an atom's unless the density has a maximum there.", "The values leave out spin–orbit coupling.", "The remaining notes are on the crystal's structure and ground state.", "A partly filled 5f shell has several states in r²SCAN, and a calculation can end in one that is up to 0.1 eV per atom above the lowest, with another gap and another ranking of the magnetic orders.", "The ground state's moments on uranium are the spins alone, without the orbital moments that spin–orbit coupling brings. The real moments on uranium, and their order, may be quite different, or they may vanish.", "r²SCAN puts the filled 5f levels of uranium too high and the empty ones too low, which can close a gap.", "r²SCAN+rVV10 can give a metal moments that are too large, or that the real one lacks, and can choose the wrong order."], "caution": "The crystal's structure or ground state is in some doubt; see the notes after the results.", "values": {"mean_charges_e": {"Tl": 0.63, "U": 1.97, "Se": -0.76}, "charges_of_unlike_sites_e": {"Se1": -0.99, "Se2": -0.64}, "mean_basin_volumes_Å3": {"Tl": 30.7, "U": 19.8, "Se": 28.7}}, "structure": {"cell": {"a": 4.06, "b": 5.513, "c": 21.764}, "sites": [["Tl", "2a", 0, 0, 0], ["U", "4j", 0.5, 0, 0.3217], ["Se", "4i", 0, 0, 0.2278], ["Se", "8l", 0, 0.2459, 0.396]], "relaxed_in": "r²SCAN+rVV10", "starting_structure": "a calculated one from the Materials Project"}, "ground_state": {"method": "r²SCAN+rVV10", "program": "our DFT code", "energy_above_hull_meV_per_atom": 0, "magnetic_order": "antiferromagnetic", "kind_of_order_is_decided_in_this_method": false}, "notes_on_the_results": {"notes": ["The remaining notes are on the crystal's structure and ground state.", "The magnetic order is undecided, since the lowest states are too close to rank with confidence.", "Spin–orbit coupling takes the ground state's density of states at the Fermi level from 0.14 to 0.21 per eV per atom."]}, "run_times": {"this_property": ["Our DFT code, r²SCAN+rVV10 single point with Bader charges (18 atoms, 200 k-points, spin-polarised): 2.8 min on 16 vCPUs (AMD EPYC)."]}}